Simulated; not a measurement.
{"formula": "ScMg2Rh", "space_group": "I4/mmm", "property": "surface energy and work function", "of": {"face": "(1 0 1)", "terminations": ["Sc, with Rh at 0.42 Å beneath it as cut", "Mg, with Sc at 0.66 Å beneath it as cut"]}, "method": {"name": "r²SCAN on a slab", "program": "dft", "known_error": "In our r²SCAN tests, work functions were 0.2 eV too low on average and up to 0.7 (37 faces of 16 crystals), and five elements' mean surface energies within 21% of measurement; compounds' are untested."}, "notes": ["The surface stress is rough: in our test on one face of a metal, it went from 0.8 to 1.9 N/m with the mesh and the thickness.", "The cut breaks 22.3 Sc–Mg (3.18 to 3.24 Å), 11.2 Mg–Mg (3.16 to 3.18 Å), 5.6 Mg–Rh (2.76 Å), 5.6 Rh–Rh (3.18 Å) and 5.6 Sc–Rh (2.69 Å) bonds per nm², for the two new faces together.", "The slab's two sides differ, so its energy and stress are their means, and any pair of numbers is in the order of the terminations.", "The slab is bare and stoichiometric. A learned potential (PET-OMat) chose its cut and starting positions, from which r²SCAN relaxed it, with its middle held. A reconstruction may have been missed, and no other thickness was tried."], "structure": {"cell": {"a": 4.494, "c": 15.293}, "sites": [["Sc", "4e", 0, 0, 0.153], ["Mg", "4c", 0, 0.5, 0], ["Mg", "4e", 0, 0, 0.3551], ["Rh", "4d", 0, 0.5, 0.25]], "relaxed_in": "r²SCAN", "starting_structure": "a calculated one from the Alexandria database", "slab": {"atoms": 24, "thickness_A": 12.9, "surface_cell": {"a": 4.49, "b": 8.28, "gamma": 105.7}}}, "values": {"mean_surface_energy_J_per_m2": 1.34, "work_function_eV": [3.25, 3.58], "mean_tensile_surface_stress_averaged_over_directions_N_per_m": 0.7, "outer_atoms_move_out_from_slab_middle_A": [{"Sc": -0.11}, {"Mg": -0.02}]}, "ground_state": {"method": "r²SCAN", "program": "dft", "energy_above_hull_meV_per_atom": 50, "magnetic_order": "none"}, "notes_on_the_results": {"notes": ["Another cut of this face gives 1.33 J/m²."]}, "run_times": {"this_property": ["The learned potential PET-OMat, first guess at the structure, which DFT may not use (8 atoms): 6 s on 4 vCPUs (AMD EPYC).", "The learned potential PET-OMat, screening and relaxations of candidate slabs, 3 runs (at most 112 atoms): from 30 s (1 face) to 4.2 min (14 faces) on 16 vCPUs, summing to 5.5 min.", "r²SCAN relaxation in a fixed cell, 5 runs (cell with vacuum): from 31 s (16 atoms, 81 k-points, 4 steps) to 2.9 min (32 atoms, 36 k-points, 6 steps) on 16 vCPUs, summing to 7.9 min.", "r²SCAN single point, 6 runs: from 20 s (16 atoms, 832 k-points) to 1.9 min (32 atoms, 78 k-points, cell with vacuum) on 16 vCPUs, summing to 6.9 min.", "r²SCAN single point, 3 runs (8 atoms): from 75 s (1,521 k-points) to 2.0 min (1,456 k-points) on 4 vCPUs (Intel Xeon), summing to 4.6 min.", "Together these used 5.7 vCPU-hours.", "These runs were for 5 cuts of its faces together."]}}